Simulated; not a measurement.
{"property": "the formation energy and dipole of a step, from a vicinal face", "crystal": "fcc Cu", "terrace": "(100)", "step": "the step along [010]", "vicinal_face": "(401)", "PBEsol_sizes_ang": {"terraces' width": 7.14, "step's period": 3.57, "step's height": 1.78}, "series": ["The step along [010] on Cu(100), by the terraces' width", "The step along [010] between (100) terraces, on the (401) faces of fcc crystals, by the crystal"], "method": "Plane-wave PAW DFT in VASP 6.6.1, in r²SCAN+rVV10, PBEsol, RPBE and LDA, with the dataset Cu (made for PBE), a cutoff of 400 eV and 0.3 eV of first-order Methfessel–Paxton smearing, from which the energies are extrapolated to none. In rVV10, b is 11.95. PBEsol relaxed the atoms, keeping their symmetry, until no force passed 0.008 eV/Å, with rough real-space projectors and 28 k-points in the whole zone. Each method's energy is a single point on that structure, stretched to the method's own bulk lattice, on 160 k-points in PBEsol and as dense a mesh in the others. Each slab's energy includes a small correction for the truncation of its Ewald sum. The runs have no spin. There is no spin–orbit, zero-point or thermal term. No reconstruction was tried, though some real faces and edges have one.", "definitions": "A vicinal face is a regular staircase of terraces and steps, each one layer high. The step's energy is the face's energy less that of its terraces, for each period or length of step, so it includes the steps' interaction at this spacing. The terraces' part is read from a straight line through the energies of relaxed flat slabs of 4 to 15 layers, whose single points have 1936 k-points, at as many Cu atoms for the area projected on the terrace. That fit, and the mean that gives the terrace's work function, weight the thicker slabs more. The dipole is the fall in the work function from the flat terrace's, times the face's area for each period of step and the vacuum's permittivity, and is positive with its positive end outward. Each slab was cut from the bulk crystal with a centre of inversion, so that its two faces are alike, and no atom is held. Lengths are in Å, and atoms are listed from the outermost in. Neighbours are those within 3.03 Å as cut. An atom's move and the mean change in its distances to them are from the slab as cut. Its d centre is the mean energy of its filled d states, relative to the Fermi level.", "known_errors": "This method missed our check against 13 measured step energies, some of which are free energies at high temperature. r²SCAN+rVV10's median error was 17% (PBEsol 11%, LDA 14%, RPBE 41%), within our mark of 20%, but only 61% of clearly different pairs came in the right order, where we asked for 80%. Its eight values on Cu, Ag, Pt and Pb were all within 20%, and two on TiN(100) within 31%. On Nb(110) it was five times the measured value, whose surface probably held oxygen. Its dipoles were 28% under the measured one on Cu(111), and 76% under on Pt(111). In PBEsol tests, steps' energies on Cu(111), Cu(100), Ru(0001), Mo(110) and Ir(111) stayed within ±1.5% in slabs 16 to 24 Å thick. Al's were up to 17% higher at 18 Å than at 24 Å with a denser k-mesh and wider smearing, and their dipoles were up to 3.5 times as large, or of the other sign. From 24 to 36 Å, four of Al's then stayed within ±3%, though their dipoles still moved by 10 to 28%. One on Ir(110) varied by ±9% from 18 to 30 Å, one on Pb(100) by ±10% from 18 to 24 Å, and one on Pb(111) by ±13% from 18 to 36 Å. On wide terraces of Cu and Ag, a k-mesh 1.7 times as dense each way moved them by 1 to 3%. Relaxing in each method moved those on Cu, Ru, Mo and TiN(100) by at most 0.5%. None of 13 steps found a lower structure when shaken in a cell twice as long.", "step_energy_meV_per_period": {"r²SCAN+rVV10": 328, "PBEsol": 316, "RPBE": 235, "LDA": 335}, "step_energy_meV_per_ang": {"r²SCAN+rVV10": 92.0, "PBEsol": 88.4, "RPBE": 64.0, "LDA": 94.8}, "agreement": "The methods agree on its sign, and their range is 33% of their mean.", "changes_in_PBEsol's_energy_per_period_in_numerical_checks": {"a slab about 13 Å thick in place of 18": "-1 meV (0%)", "a k-mesh about 1.25 times as coarse each way": "-4 meV (1%)", "the two flat slabs of the nearest thicknesses in place of the line through all": "+1 meV (0%)"}, "vicinal_face's_surface_energy_J_per_m2": {"r²SCAN+rVV10": 2.134, "PBEsol": 1.928, "RPBE": 1.323, "LDA": 2.121}, "vicinal_face's_work_function_eV": {"r²SCAN+rVV10": 4.46, "PBEsol": 4.49, "RPBE": 4.19, "LDA": 4.75}, "step_dipole_debye_per_period": {"r²SCAN+rVV10": 0.109, "PBEsol": 0.106, "RPBE": 0.092, "LDA": 0.102}, "change_in_PBEsol's_dipole_on_the_thinner_slab": "-0.013 debye (12%)", "in_PBEsol": {"missing_neighbours_per_period_beyond_the_terraces'": 2.0, "estimate_from_the_terrace's_energy_and_square_roots_of_neighbour_counts_meV_per_period": 397, "fall_in_the_step's_energy_by_relaxation_meV_per_period": 53, "slab": {"face": "(401)", "atoms": {"Cu": 40}, "thickness_in_the_terrace's_layers": 10.0, "cell_ang": [[3.57, 0.0, 0.0], [1.785, 7.359, 0.0], [0.0, 0.0, 28.9]], "upper_face's_atoms_that_lack_neighbours": ["Cu at 4.46 4.28 22.76; 6 neighbours; moved by +0.00 -0.05 -0.13; bonds -2.6%; d centre -2.30 eV", "Cu at 2.68 2.59 22.37; 8 neighbours; moved by +0.00 +0.00 -0.09; bonds -1.4%; d centre -2.48 eV", "Cu at 0.89 0.88 21.97; 8 neighbours; moved by +0.00 +0.02 -0.05; bonds -1.1%; d centre -2.46 eV", "Cu at 4.46 6.52 21.62; 9 neighbours; moved by +0.00 +0.03 +0.03; bonds -0.3%; d centre -2.55 eV", "Cu at 2.68 4.81 21.20; 11 neighbours; moved by +0.00 +0.05 +0.04; bonds -0.4%; d centre -2.82 eV"]}}, "terrace's_surface_energy_J_per_m2": {"r²SCAN+rVV10": 1.994, "PBEsol": 1.789, "RPBE": 1.225, "LDA": 1.971}, "terrace's_work_function_eV": {"r²SCAN+rVV10": 4.61, "PBEsol": 4.64, "RPBE": 4.31, "LDA": 4.9}, "bulk_lattices_ang": {"r²SCAN+rVV10": {"a": 3.571}, "PBEsol": {"a": 3.57}, "RPBE": {"a": 3.677}, "LDA": {"a": 3.528}}, "run_times": ["r²SCAN+rVV10 fit of a bulk lattice, in VASP (1 atoms): 269 s on 16 vCPUs (AMD EPYC).", "PBEsol fit of a bulk lattice, in VASP (1 atoms): 50 s on 16 vCPUs (AMD EPYC).", "RPBE fit of a bulk lattice, in VASP (1 atoms): 55 s on 16 vCPUs (AMD EPYC).", "LDA fit of a bulk lattice, in VASP (1 atoms): 34 s on 16 vCPUs (AMD EPYC).", "PBEsol relaxation of a slab, in VASP (40 atoms): 596 s on 32 vCPUs (AMD EPYC).", "r²SCAN+rVV10 single point of a slab, in VASP (40 atoms): 2,610 s on 32 vCPUs (AMD EPYC).", "PBEsol relaxation of a slab, in VASP, 13 runs (4 to 29 atoms): 52 to 843 s each on 16 vCPUs (AMD EPYC).", "r²SCAN+rVV10 single point of a slab, in VASP, 13 runs (4 to 15 atoms): 203 to 3,147 s each on 16 vCPUs (AMD EPYC).", "PBEsol single point of a slab, in VASP, 2 runs (40 atoms): 614 to 969 s each on 32 vCPUs (AMD EPYC).", "PBEsol single point of a slab, in VASP, 13 runs (4 to 29 atoms): 69 to 929 s each on 16 vCPUs (AMD EPYC).", "RPBE single point of a slab, in VASP (40 atoms): 1,102 s on 32 vCPUs (AMD EPYC).", "RPBE single point of a slab, in VASP, 12 runs (4 to 15 atoms): 66 to 884 s each on 16 vCPUs (AMD EPYC).", "LDA single point of a slab, in VASP (40 atoms): 974 s on 32 vCPUs (AMD EPYC).", "LDA single point of a slab, in VASP, 12 runs (4 to 15 atoms): 57 to 1,353 s each on 16 vCPUs (AMD EPYC)."]}